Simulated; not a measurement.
{"formula": "Ca2ZrO4", "space_group": "Pbam", "property": "point defect", "of": {"defect": "O vacancy", "site": ["O", "4g", 0.2293, 0.0439, 0]}, "method": {"name": "HSE06 supercell at one k-point, with the atoms held where r²SCAN left them after a search in PBEsol, and corrected for its size", "program": "VASP 6.6.1, with our DFT code for the band gap and the permittivities, and pydefect 0.10.1 for the correction", "known_error": "Seven anion vacancies' levels were 0.5 eV from measured ones on average."}, "notes": ["The remaining notes are on the crystal's structure and ground state.", "The gap in r²SCAN is typically 20 to 30% too narrow, by our tests."], "caution": "Some of these results are doubtful; see the notes after them.", "values": {"host_band_gap_eV": 5.46, "stable_charges": [2, 1, 0], "further_charges_may_be_stable": true, "transition_levels": [{"charges": "+2/+1", "above_valence_band_eV": 3.27, "below_conduction_band_eV": 2.2}, {"charges": "+1/0", "above_valence_band_eV": 4.14, "below_conduction_band_eV": 1.33}]}, "structure": {"cell": {"a": 5.716, "b": 9.854, "c": 3.289}, "sites": [["Ca", "4g", 0.0667, 0.3197, 0], ["Zr", "2b", 0, 0, 0.5], ["O", "4g", 0.2293, 0.0439, 0], ["O", "4h", 0.1389, 0.8055, 0.5]], "relaxed_in": "r²SCAN", "starting_structure": "a calculated one from the Open Quantum Materials Database"}, "ground_state": {"method": "r²SCAN", "program": "our DFT code", "energy_above_hull_meV_per_atom": 0, "magnetic_order": "none"}, "notes_on_the_results": {"notes": ["Charges from +2 to 0 were calculated, in a supercell of 84 atoms whose images lie 11.4 Å apart. There, at one mean-value k-point, away from Γ, VASP relaxed seven defect structures with PBEsol, and then, with r²SCAN, the best at each charge that the defect held. A relaxation stops, often at its first step in the second functional, once it is predicted to gain under 4 meV more in the first or 8 meV in the second, and that gain is counted. One that runs out of steps may have up to 50 meV left. The size correction (after Kumagai and Oba) uses a static permittivity of 13 to 25 by axis. Of two sites it is on the one that is lowest at a charge of +2, by 0.20 eV in PBEsol. Its other charges were started only there, and on another site its levels may differ.", "VASP then ran HSE06 on three of the defect's structures and on the perfect cell, with the atoms held. Those are the states that were stable in r²SCAN or might become so, and the hybrid hasn't tested any other charge. The valence-band top is the perfect cell's highest level, moved by r²SCAN's step from its k-point to the true top, and the gap of 5.5 eV is HSE06's by our DFT code.", "As the Fermi level rises through the gap, the defect's charge goes from +2 to +1, then 0. (+2/+1) lies 3.27 eV above the valence-band top and 2.20 eV below the conduction-band bottom. (+1/0) lies 4.14 eV above the valence-band top and 1.33 eV below the conduction-band bottom. No negative state was found to be stable in the gap.", "Counting from the valence-band top, the study from r²SCAN's energies, in the same gap, has (+2/+1) at 3.19 eV; (+1/0) at 4.14 eV.", "At a charge of +2, its 2 nearest Zr (at first 2.15 Å away) move about 0.3 Å outwards, and its 2 nearest Ca (at first 2.35 to 2.50 Å away) move about 0.2 Å outwards. At a charge of +1, with one unpaired electron and 51% of the atoms' spin on two Zr and one Ca, its 2 nearest Zr (at first 2.15 Å away) move about 0.15 Å outwards, and its 2 nearest Ca (at first 2.35 to 2.50 Å away) move about 0.1 Å outwards. At a charge of 0, its 2 nearest Zr (at first 2.15 Å away) move about 0.05 Å outwards, and its 2 nearest Ca (at first 2.35 to 2.50 Å away) move by under 0.05 Å on average.", "No run was made at a negative charge, since the search stops where PBEsol shows no level of the defect's own for more electrons, so such a state isn't ruled out.", "HSE06 often makes so wide a gap too narrow, by a few tenths of an eV or, in the widest, by over 2 eV, so levels may lie further from one edge or both than is given, and one just inside the true gap may be missed.", "The remaining notes are on the crystal's structure and ground state.", "Learned potentials relaxed some other structures of this formula and put them higher, and DFT didn't calculate them, so one may still be lower."]}, "run_times": {"this_property": ["Our DFT code, r²SCAN single point (14 atoms, 60 k-points): 12 s on 4 vCPUs (Intel Xeon Platinum 8259CL).", "Our DFT code, HSE06 single point with band energies (14 atoms, 30 k-points, bands at 1 k-point): 30 s on 16 vCPUs (AMD EPYC).", "Our DFT code, r²SCAN single point with band energies (14 atoms, 135 k-points, bands at 4 k-points): 13 s on 4 vCPUs (Intel Xeon 6975P-C).", "Our DFT code, r²SCAN DFPT Γ-point phonons, permittivity and Born charges with their ground state (14 atoms, 60 k-points, further k-points of its own for the field's response): 68 s on 4 vCPUs (Intel Xeon 6975P-C).", "pydefect, finite-size charge corrections, 9 runs: 2 to 3 s each on 4 vCPUs, summing to 20 s.", "Its runs, timed or not, include those on the perfect crystal, and the semilocal search for the defect's structures."]}}